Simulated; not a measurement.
{"formula": "Ba5Se4S", "space_group": "Immm", "property": "large polarons", "method": {"name": "r²SCAN+rVV10, by Fröhlich's model and Feynman's solution of it, from the band masses, the Born charges and the vibrations at Γ, with the response to a field in r²SCAN", "program": "dft", "known_error": "In our tests on six simple semiconductors and halides, the electrons' coupling lay within 20% of the value that follows from measurements in five (listed by Devreese, arXiv:cond-mat/0004497) and was half of it in CuCl (whose measured phonon we took from memory), and holes, edges of d or f bands and compounds of Pb, Bi or Po weren't tested."}, "notes": ["Spin–orbit coupling is left out. Where an edge is made of the levels of Se, other than s levels, it can change that carrier's mass severalfold, and the other values change with the mass.", "Masses are in electron masses, at the polar phonons' energy from each band edge, and α is the Fröhlich coupling. The model leaves out short-range forces, which can trap a carrier whatever its α.", "Here k is in the reciprocal vectors of the cell that is given.", "The remaining notes are on the crystal's structure and ground state.", "The gap in r²SCAN+rVV10 is typically 20 to 30% too narrow, by our tests."], "caution": "Some of these results are doubtful; see the notes after them.", "structure": {"cell": {"a": 4.64, "b": 6.57, "c": 23.216}, "sites": [["Ba", "2a", 0, 0, 0], ["Ba", "4i", 0, 0, 0.2007], ["Ba", "4i", 0, 0, 0.4036], ["Se", "4j", 0.5, 0, 0.0996], ["Se", "4j", 0.5, 0, 0.3016], ["S", "2d", 0.5, 0, 0.5]], "relaxed_in": "r²SCAN+rVV10", "starting_structure": "a calculated one from the Alexandria database"}, "values": {"electron_frohlich_coupling": null, "electron_polaron_binding_meV": null, "electron_polaron_mass_m_e": null, "hole_frohlich_coupling": 2.78, "hole_polaron_binding_meV": 68, "hole_polaron_mass_m_e": 1.4, "mean_longitudinal_polar_phonon_meV": 23}, "ground_state": {"method": "r²SCAN+rVV10", "program": "dft", "energy_above_hull_meV_per_atom": 4, "magnetic_order": "none"}, "notes_on_the_results": {"notes": ["ε∞ is 4.72 and ε₀ is 12.2, and 1/ε∞ − 1/ε₀, as a mean over directions, is 0.130. The longitudinal polar modes that screen most lie between 19 and 27 meV.", "Electrons, at the zone-boundary point k = (0.5, 0, 0.5): the conductivity mass is 0.42, and α uses ⟨√m⟩² = 0.46. Summed over the polar modes, α is 2.13, and with a mean phonon of 23 meV the length √(ħ/2mω) is 18.7 Å. The polaron is bound by 51.5 meV, and its mass is 0.67. With the band's anisotropy, the coupling is taken to add to the polaron's mass as α = 2.38 would in a round band. By direction and band, the masses run from about 0.31 to 1.2 or more, so one mass stands for them only roughly. None of these numbers for the electrons counts as a value, since in r²SCAN+rVV10 another valley at the zone-boundary point k = (0, 0, 1), or a flat stretch of the band, lies within 0.05 eV of their edge, and the model leaves that out.", "Holes, at Γ: the conductivity mass is 0.74, and α uses ⟨√m⟩² = 0.79, over 3 bands. Summed over the polar modes, α is 2.78, and with a mean phonon of 23 meV the length √(ħ/2mω) is 14.4 Å. The polaron is bound by 67.8 meV, and its mass is 1.4. The bands' mixing, which is left out, would make the polaron heavier. By direction and band, the masses run from about 0.26 to 2.7 or more, so one mass stands for them only roughly."]}, "run_times": {"this_property": ["r²SCAN+rVV10 finite-difference Γ-point phonons with their ground state (10 atoms, 40 k-points): 32 s on 16 vCPUs (AMD EPYC).", "r²SCAN DFPT permittivity and Born charges with their ground state (10 atoms, 40 k-points, further k-points of its own for the field's response): 21 s on 16 vCPUs (AMD EPYC).", "r²SCAN+rVV10 single point with band energies, 2 runs (10 atoms, 25 k-points): 7 s (bands at 105 k-points) and 8 s (bands at 56 k-points) on 16 vCPUs.", "r²SCAN+rVV10 single point with band energies, 5 runs (10 atoms, 25 k-points): from 12 s (bands at 6 k-points) to 19 s (bands at 4 k-points) on 4 vCPUs (Intel Xeon), summing to 76 s.", "Together these used 23 vCPU-minutes."]}}